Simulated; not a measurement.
{"formula": "Y6As5", "space_group": "C2/m", "property": "orbital make-up of the electronic states", "method": {"name": "r²SCAN+rVV10, with Löwdin's projections of the states", "program": "our DFT code", "known_error": "In our tests on 61 crystals, our DFT code and VASP agreed within 0.05 eV on a centre and 1 point on a share nine times in ten, but another choice of orbitals often changes a share by 10 to 60% of itself, and typically moves a centre by 0.1 eV, or by 0.3 for an early metal's d and 0.7 for a metal's p."}, "notes": ["Our DFT code projects the states on free atoms' orbitals, made orthogonal by Löwdin's method, and our own script averages over energy, so counts and shares are approximate.", "A shell's centre is the mean energy of the middle 80% of its filled states, over all its element's atoms, and its marks are the means around their 10% and 90% points. Its count includes its share of the bonds, so a formally empty shell has one too.", "Energies are from the Fermi level, and states are counted down to −17 eV. A shell may have gaps between its marks, so its centre is a mean and needn't be a level. Weight in a distant band can pull a mark far out, and the centre too.", "Densities of states are of both spins, and are converged to about 5%, except beside narrow peaks and in dips. Those at the Fermi level are averaged over about 0.1 eV, so beside a steep edge they take in its tail.", "The rest of the states lies in shells that aren't named, such as most elements' outer s, or in no orbital, as between the atoms. Most metals' empty p shells aren't projected on, so their neighbours' counts and shares take in part of that weight.", "The d shell of Y is wide enough to take in part of the neighbours' states, so its weight in the filled states and at the Fermi level can be too high."], "values": {"filled_shells": {"Y 4d": {"electrons_per_atom": 2.0, "centre_eV": null, "lower_mark_eV": null, "upper_mark_eV": -0.4}, "As 4s": {"electrons_per_atom": 1.5, "centre_eV": -10.93, "lower_mark_eV": -11.4, "upper_mark_eV": -10.3}, "As 4p": {"electrons_per_atom": 4.0, "centre_eV": -2.88, "lower_mark_eV": -4.2, "upper_mark_eV": -1.8}}, "states_at_the_fermi_level_per_eV_per_atom": 0.24, "mean_states_per_eV_per_atom_in_ranges_from_the_fermi_level": {"−1.5 to 0 eV": 0.2, "−0.3 to 0 eV": 0.2, "0 to 0.3 eV": 0.29, "0 to 1.5 eV": 0.42}, "shares_at_the_fermi_level_percent": {"Y 4d": 87, "As 4p": 8, "the rest": 5}, "states_at_the_fermi_level_per_eV_per_atom_of_its_element": {"Y 4d": 0.39, "As 4s": 0.001, "As 4p": 0.041}}, "structure": {"cell": {"a": 7.055, "b": 12.201, "c": 7.058, "beta": 109.44}, "sites": [["Y", "4i", 0.2456, 0, 0.754], ["Y", "8j", 0.2465, 0.1693, 0.2482], ["As", "2a", 0, 0, 0], ["As", "4g", 0, 0.3338, 0], ["As", "4h", 0, 0.1667, 0.5]], "relaxed_in": "r²SCAN+rVV10", "starting_structure": "a calculated one from the Alexandria database"}, "ground_state": {"method": "r²SCAN+rVV10", "program": "our DFT code", "energy_above_hull_meV_per_atom": 24, "magnetic_order": "none"}, "notes_on_the_results": {"notes": ["Part of Y 4d lies far down, among the s bands, which pull its lower mark down to −8.5 eV, and can pull its centre too, which comes out at −2.80 eV, so neither is given as a value.", "Within 1.5 eV of the Fermi level the density of states, per eV and atom and averaged over about 0.1 eV, is highest (0.85) at −0.50 eV. It stays above half of that from −0.62 to −0.38 eV. Unaveraged, it is under 0.002, as in a gap or a very light band, from about −1.19 to −0.84 eV."]}, "run_times": {"this_property": ["Our DFT code, r²SCAN+rVV10 single point with density of states (11 atoms, 6×6×6 k-mesh, 1,210-point k-mesh for the density of states): 52 s on 16 vCPUs (AMD EPYC)."]}}